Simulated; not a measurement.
{"material": "amorphous Nb₇₈Ge₂₂", "nominal_atomic_percent": {"Ge": 22.0, "Nb": 78.0}, "how_its_cells_were_made": "The learned potential PET-MAD-S 1.6 cooled 6 melts of about 100 atoms (starting temperature 2100 to 2500 K) at 16 to 20 K/ps, with its pressure corrected to DFT's, to 45% of their starting temperature, and then to 300 K in a few ps. VASP, in r²SCAN at one k-point, without spin, then relaxed each glass's atoms and volume at 0 K. So fast a quench leaves more disorder than a real glass has, and the composition may really crystallise or unmix.", "cell": "Number 1 of 6. One cell's values scatter about the glass's.", "atoms_in_the_cell": {"Ge": 22, "Nb": 78}, "structure": {"method": "A learned potential's quench, relaxed in r²SCAN by VASP.", "cubic_cell_side_angstrom": 12.113, "positions_angstrom": {"Ge": [[1.77, 8.2, 3.74], [4.83, 2.85, 10.14], [2.56, 11.84, 1.25], [11.29, 10.51, 9.85], [9.03, 7.34, 6.31], [1.27, 4.57, 2.06], [7.15, 1.91, 1.8], [5.7, 4.12, 4.92], [11.09, 5.94, 2.45], [11.63, 4.3, 6.06], [5.08, 7.5, 3.05], [9.35, 1.47, 7.96], [4.06, 1.42, 6.1], [8.86, 4.67, 10.81], [5.05, 8.3, 10.0], [8.51, 11.93, 6.21], [0.29, 0.76, 4.09], [0.95, 2.89, 10.86], [1.66, 6.83, 8.91], [8.11, 8.82, 0.47], [2.89, 11.27, 9.37], [9.68, 10.38, 2.87]], "Nb": [[11.64, 5.18, 9.61], [3.91, 9.74, 4.52], [2.77, 4.48, 9.6], [11.56, 12.07, 7.35], [11.66, 6.86, 7.13], [7.19, 8.38, 8.16], [9.34, 4.15, 7.59], [0.64, 0.49, 9.61], [0.54, 7.92, 1.29], [6.47, 3.86, 12.05], [6.32, 5.01, 9.15], [10.7, 11.19, 5.04], [11.25, 3.89, 0.44], [7.88, 0.17, 3.77], [11.51, 3.41, 3.45], [5.51, 11.52, 2.0], [6.98, 2.09, 6.48], [2.97, 1.19, 11.17], [5.07, 0.57, 8.57], [1.27, 10.35, 11.58], [9.08, 9.16, 10.16], [8.25, 9.55, 5.15], [8.13, 3.23, 4.18], [3.11, 3.56, 3.8], [0.77, 9.88, 5.63], [7.28, 6.99, 10.77], [7.4, 11.48, 8.44], [10.23, 1.04, 2.37], [7.09, 6.49, 1.3], [5.36, 8.43, 0.52], [7.25, 6.28, 4.07], [3.15, 9.39, 1.82], [5.25, 4.59, 2.36], [11.13, 8.18, 4.54], [4.56, 3.74, 7.29], [9.0, 2.23, 12.1], [9.33, 6.66, 8.9], [1.46, 2.46, 5.67], [6.86, 9.43, 2.94], [8.36, 11.53, 0.77], [1.28, 1.92, 1.9], [1.18, 5.79, 11.67], [4.38, 6.64, 8.05], [7.0, 5.56, 6.63], [4.4, 1.69, 1.39], [3.18, 3.8, 0.4], [6.72, 10.23, 10.7], [2.48, 7.95, 6.45], [5.76, 8.08, 5.77], [8.83, 4.53, 1.86], [11.63, 0.64, 0.03], [10.71, 9.81, 0.41], [9.79, 5.37, 4.71], [2.68, 8.04, 11.24], [9.2, 7.73, 2.65], [3.01, 6.46, 1.83], [10.17, 1.97, 5.5], [6.4, 0.84, 11.39], [11.77, 7.95, 10.3], [3.97, 6.13, 5.05], [2.61, 1.93, 8.37], [1.98, 4.97, 7.0], [0.49, 10.61, 2.57], [9.32, 0.07, 10.27], [12.07, 2.76, 8.03], [5.53, 1.72, 3.93], [4.22, 10.74, 11.52], [2.59, 11.48, 6.78], [10.51, 2.58, 10.04], [7.47, 2.5, 9.46], [4.67, 9.84, 7.84], [10.09, 6.79, 0.01], [1.17, 9.46, 8.44], [4.56, 5.89, 11.38], [5.72, 11.4, 5.69], [3.06, 0.16, 3.86], [1.0, 5.77, 4.44], [10.27, 9.44, 7.49]]}}, "density": {"method": "The volume that VASP's r²SCAN gave after the learned potential's quench.", "known_error": "Against 31 measured amorphous metals it was 3% high on average, and its root-mean-square error in a change was 9%.", "g_per_cm3": 8.26}, "resistivity": {"method": "Calculated by the Kubo–Greenwood formula, in r²SCAN without spin, by our plane-wave PAW DFT code, at 500 eV on a shifted 3×3×3 mesh. The formula's delta function is broadened to a half-width of 0.1 eV at 1/e of its height. The conductivity is averaged over the axes. The structure is VASP's relaxed one, with no thermal motion, so the temperature enters only by the Fermi function. Spin–orbit coupling, localisation beyond the cell, and a real sample's impurities, voids and surfaces are left out.", "known_error": "It narrowly missed our bar on 93 measured amorphous metals with under 40% of Mn, Fe and Co. It was about 10% low on average, and the root-mean-square error of the logarithm was 26% (32% among films), against 53% for one constant. By a split made afterwards, the 71 that are based on transition metals give 21% against 28%, with 83% of clearly different pairs in the right order, where our bar is 85%. All ten that measure over 300 µΩ cm came out at 0.4 to 0.7 of that. Only one of the 93 held nitrogen, and none was a boride or phosphide of an early transition metal.", "cautions": ["Some of these results are doubtful; see the notes after them."], "at_300_k_microohm_cm": 155.0, "at_other_broadenings_microohm_cm": {"0.05 eV": 156.0, "0.2 eV": 149.0, "0.4 eV": 146.0}, "notes_on_the_results": {"cautions": ["In this cell, the program found no broadening at which the conductivity is level at 300 K.", "Among the checked alloys that were calculated at 100 to 200 µΩ cm, one constant did as well as this method (22%), so a small difference from another such alloy may not be real."]}}, "density_of_states": {"method": "Our sums over the same levels, in r²SCAN without spin, by our plane-wave PAW DFT code, each broadened by exp(−x²/s²) with s = 0.15 eV, and counting both spins.", "known_error": "It wasn't checked against measurements. A measured Sommerfeld coefficient is larger than the bare one, by the electrons' coupling to vibrations and spins.", "at_the_fermi_level_per_ev_and_atom": 0.72}, "run_times": ["r²SCAN ground state and Kubo–Greenwood sums in our DFT code (100 atoms): 324 s on 16 vCPUs (AMD EPYC)."]}